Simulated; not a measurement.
{"formula": "Rb2SeI2Cl4", "space_group": "I4/m", "property": "point defect", "of": {"defect": "interstitial H"}, "method": {"name": "DD-RSH-CAM supercell at one k-point, with the atoms held where r²SCAN+rVV10 left them after a search in PBEsol, and corrected for its size", "program": "VASP 6.6.1, with our DFT code for the band gap and the permittivities, and pydefect 0.10.1 for the correction"}, "notes": ["Charges from +1 to −1 were calculated, in a supercell of 54 atoms whose images lie 12.6 Å apart. There, at one mean-value k-point, away from Γ, VASP relaxed eleven defect structures with PBEsol, and then, with r²SCAN+rVV10, the best at each charge that the defect held. A relaxation stops, often at its first step in the second functional, once it is predicted to gain under 4 meV more in the first or 8 meV in the second, and that gain is counted. One that runs out of steps may have up to 50 meV left. The size correction (after Kumagai and Oba) uses a static permittivity of 8.0 to 11.1 by axis.", "VASP then ran DD-RSH-CAM on four of the defect's structures and on the perfect cell, with the atoms held. Those are the states that were stable in r²SCAN or might become so, and the hybrid hasn't tested any other charge. The valence-band top is the perfect cell's highest level, moved by r²SCAN's step from its k-point to the true top, and the gap of 2.7 eV is DD-RSH-CAM's by our DFT code. These values leave out spin–orbit coupling, which narrows the ground state's gap by 0.18 eV. DD-RSH-CAM's share of exact exchange falls from 100% at short range to 22% at long range, which is the inverse of the crystal's electronic permittivity, and is half way between at 0.4 Å.", "Only its likeliest places were calculated, so a lower one may have been missed. Only the nearest neighbours are listed, so longer bonds may be left out.", "The remaining notes are on the crystal's structure and ground state.", "The gap of a halide in r²SCAN+rVV10 is typically 25 to 35% too narrow, by our tests.", "With spin–orbit coupling a gap in r²SCAN+rVV10 is usually too narrow, so it needn't be nearer the real one than the gap without."], "caution": "Some of these results are doubtful; see the notes after them.", "values": {"host_band_gap_eV": 2.66}, "structure": {"cell": {"a": 7.555, "c": 10.117}, "sites": [["Rb", "4d", 0, 0.5, 0.25], ["Se", "2a", 0, 0, 0], ["I", "4e", 0, 0, 0.2762], ["Cl", "8h", 0.2048, 0.2466, 0]], "relaxed_in": "r²SCAN+rVV10", "starting_structure": "a calculated one, made by putting other elements into a structure from the Materials Project or the Crystallography Open Database and relaxing it with the learned potential PET-OMat"}, "ground_state": {"method": "r²SCAN+rVV10", "program": "our DFT code", "energy_above_hull_meV_per_atom": 37, "magnetic_order": "none"}, "notes_on_the_results": {"notes": ["As the Fermi level rises through the gap, the defect's charge goes from +1 to 0, then −1. (+1/0) lies 1.72 eV above the valence-band top and 0.94 eV below the conduction-band bottom. (0/−1) lies 1.84 eV above the valence-band top and 0.82 eV below the conduction-band bottom.", "Counting from the valence-band top, the study from r²SCAN+rVV10's energies, in HSE06's gap of 2.0 eV, has (+1/0) at 0.93 eV; (0/−1) unsettled at 1.62 eV. That puts (+1/0) 1.07 eV below HSE06's conduction-band bottom. That study's energy at a charge of 0 isn't plain r²SCAN's, whose self-interaction tends to spread a carrier. The trapped electron's energy is taken from its orbital, as calculated in the same structure without that carrier.", "At a charge of +1, it has 1 Cl at 1.36 Å. At a charge of 0, with one unpaired electron and 91% of the atoms' spin on one Se and one Cl, it has 1 Cl at 1.34 Å. At a charge of −1, it has 1 Se at 1.58 Å, and one I atom has moved 0.8 Å away from it.", "At a charge of 0, DD-RSH-CAM leaves a force of 0.7 eV/Å, net of any in the perfect cell, on an atom, so that state might gain up to some tenths of an eV by relaxing. With self-interaction taken out, the study in r²SCAN traps an electron 1.07 eV from the conduction-band bottom, at a charge of 0. Methods can differ by half an eV or more on such a carrier, even on one structure.", "At a charge of −1 at least one starting structure didn't settle, or rearranged the whole cell, and is left out.", "The charge 0 is stable by only 0.06 eV, which is within this method's error, so it may not be stable at all. In the study in r²SCAN, the last electron at a charge of −1 is bound hardly more deeply, if at all, than one that traps itself in the perfect crystal, which gains 0.26 eV with its self-interaction avoided. So it may belong or pass to the host, and that charge may not be stable."], "on_the_method": {"known_error": "This sort of defect wasn't checked systematically, but donors' levels deeper than 0.1 eV were 0.4 eV from measured ones on average, and anion vacancies' 0.2 eV."}}, "run_times": {"this_property": ["Our DFT code, r²SCAN DFPT permittivity and Born charges with their ground state (9 atoms, 4×4×4 k-mesh, 6×6×6 k-mesh for the density and further k-points of its own for the field's response): 98 s on 16 vCPUs (Intel Xeon).", "Our DFT code, RPA@r²SCAN dielectric matrix at one q-point with its ground state (9 atoms, 2 k-points, 1,205 empty bands, 150 eV screening cutoff): 36 s on 16 vCPUs (Intel Xeon).", "Our DFT code, DD-RSH-CAM single point (9 atoms, 3×3×3 k-mesh): 33 s on 16 vCPUs (Intel Xeon).", "Our DFT code, DD-RSH-CAM's screened stand-in single point with band energies (9 atoms, 3×3×3 k-mesh, bands at 4 k-points): 56 s on 16 vCPUs (Intel Xeon).", "Our DFT code, r²SCAN single point, 2 runs (9 atoms): 6 s (3×3×3 k-mesh) and 9 s (5×5×5 k-mesh) on 4 vCPUs (Intel Xeon).", "Our DFT code, r²SCAN single point with band energies, 3 runs (9 atoms): from 11 s (3×3×3 k-mesh, bands at 46 k-points) to 15 s (4×4×4 k-mesh, bands at 4 k-points) on 4 vCPUs (Intel Xeon), summing to 37 s.", "Our DFT code, HSE06 single point with band energies (9 atoms, 3×3×3 k-mesh, bands at 4 k-points): 43 s on 16 vCPUs (Intel Xeon).", "Our DFT code, r²SCAN DFPT Γ-point phonons, permittivity and Born charges with their ground state (9 atoms, 4×4×4 k-mesh, 6×6×6 k-mesh for the density and further k-points of its own for the field's response): 74 s on 16 vCPUs (Intel Xeon).", "pydefect, finite-size charge corrections, 19 runs: 1 to 3 s each on 4 vCPUs, summing to 36 s.", "Its runs, timed or not, include those on the perfect crystal, and the semilocal search for the defect's structures."]}}